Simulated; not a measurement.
{"material": "amorphous As₂₉Ge₁₉Si₁₁Se₄₁", "nominal_atomic_percent": {"As": 29.0, "Ge": 19.0, "Se": 41.0, "Si": 11.0}, "how_its_cells_were_made": "A learned potential (a NEP) cooled 6 melts of about 100 atoms (starting temperature 1200 K) at 0.7 K/ps, under 0.3 GPa, and another, PET-MAD, annealed them. VASP, in r²SCAN+rVV10 without spin, then relaxed each glass's atoms and volume at 0 K. The melts were cooled under a load, which was chosen to bring six trial glasses near their measured densities. So fast a quench leaves more disorder than a real glass has, and the composition may really crystallise or unmix.", "cell": "Number 3 of 6. One cell's values scatter about the glass's.", "atoms_in_the_cell": {"As": 28, "Ge": 19, "Se": 40, "Si": 11}, "structure": {"method": "A learned potential's quench, last relaxed in r²SCAN+rVV10 by our DFT code.", "cubic_cell_side_angstrom": 13.983, "positions_angstrom": {"As": [[9.17, 11.82, 2.51], [11.33, 11.72, 11.81], [8.27, 0.42, 9.07], [12.13, 13.97, 10.46], [3.55, 12.6, 10.64], [7.36, 12.19, 8.4], [10.64, 11.41, 7.45], [1.56, 4.73, 13.87], [5.77, 9.79, 0.92], [6.24, 4.8, 6.5], [13.7, 3.41, 12.92], [13.87, 10.25, 9.51], [2.99, 2.01, 10.0], [11.71, 9.64, 10.59], [5.19, 13.34, 7.73], [9.86, 9.69, 8.97], [13.77, 6.33, 0.81], [11.6, 9.62, 4.74], [6.16, 10.48, 3.25], [4.06, 11.52, 0.46], [3.44, 11.6, 8.41], [5.02, 0.52, 9.98], [6.73, 13.49, 0.17], [8.54, 11.93, 6.19], [0.24, 3.83, 10.59], [7.82, 11.29, 0.44], [13.9, 5.35, 3.09], [11.55, 7.31, 5.54]], "Ge": [[4.53, 6.51, 6.92], [10.58, 13.58, 8.57], [2.02, 1.4, 7.77], [10.85, 7.67, 7.9], [13.16, 10.36, 7.06], [0.33, 1.6, 1.9], [11.97, 3.8, 3.16], [8.11, 6.36, 6.64], [13.53, 8.56, 3.41], [7.76, 8.61, 3.82], [12.13, 5.05, 10.19], [9.92, 9.56, 2.98], [7.09, 0.73, 2.35], [1.49, 13.03, 7.81], [0.06, 12.64, 9.75], [12.92, 2.16, 9.2], [8.74, 11.87, 12.05], [1.9, 9.93, 0.52], [3.97, 3.55, 8.38]], "Se": [[0.31, 12.24, 5.97], [3.9, 2.07, 6.48], [5.04, 8.37, 8.38], [6.39, 3.47, 12.11], [7.09, 3.07, 1.92], [10.88, 3.47, 8.97], [1.16, 8.54, 5.35], [1.87, 13.89, 2.55], [7.79, 1.62, 7.05], [3.17, 3.44, 3.36], [4.04, 10.62, 4.38], [9.06, 6.31, 8.77], [11.16, 12.66, 1.5], [1.51, 13.39, 11.53], [10.59, 3.96, 1.2], [3.54, 5.74, 10.99], [2.59, 5.38, 7.64], [11.03, 8.9, 0.91], [2.76, 8.02, 1.88], [13.43, 11.13, 13.0], [6.35, 10.75, 11.16], [0.22, 10.8, 2.39], [12.71, 1.59, 3.61], [4.5, 6.94, 4.57], [0.2, 2.8, 7.22], [6.55, 7.35, 11.72], [6.23, 4.14, 8.79], [5.18, 0.25, 3.71], [9.15, 1.0, 3.6], [4.0, 1.66, 0.21], [7.68, 8.68, 6.2], [12.89, 6.87, 8.9], [8.17, 6.33, 3.11], [10.9, 5.88, 12.1], [3.09, 9.1, 11.62], [11.25, 0.61, 6.48], [10.51, 3.98, 5.04], [13.44, 1.16, 13.69], [4.89, 5.48, 0.59], [8.65, 0.21, 12.89]], "Si": [[9.1, 0.26, 5.77], [3.02, 8.59, 4.07], [12.35, 10.78, 0.97], [9.64, 6.07, 4.86], [5.37, 5.52, 12.33], [3.62, 1.36, 2.47], [4.61, 7.71, 10.54], [5.59, 3.33, 0.27], [12.06, 4.94, 13.8], [4.38, 10.92, 12.15], [1.35, 3.77, 2.04]]}}, "density": {"method": "The volume that VASP's r²SCAN+rVV10 gave after the learned potential's quench.", "known_error": "It was about 4% under the measured density in 32 chalcogenide glasses and films.", "g_per_cm3": 4.22}, "thermal_conductivity": {"method": "Calculated by the harmonic theory of Allen and Feldman, in r²SCAN+rVV10 without spin, by our plane-wave PAW DFT code. That relaxed the cell's atoms again at its volume, to 0.003 eV/Å, and found its force constants by perturbation theory, at 300 eV and Γ. They were interpolated to 4×4×4 wavevectors, with the long-ranged forces of the Born charges. A mode's diffusivity sums its couplings to the others by the heat flux, and we gave that sum's delta function a Gaussian's standard deviation of 0.49 meV, which is four spacings of the lower half of the modes. The modes have Bose–Einstein statistics, and the structure is frozen at every temperature. Anharmonicity, the long free paths of sound waves, any electrons' heat and a film's interfaces are left out.", "known_error": "It usually reads low, and it failed its check on changes. For about 35 chalcogenide glasses and films at room temperature, it gave a median of about 0.75 of the measured value, and 0.6 to 1.15 for eight in ten. Most bulk selenides read about 0.7, as did Ge₂Sb₂Te₅, the best-measured film, while one laboratory's films and two Te-rich glasses mostly read high. It followed the changes among bulk Ge–Ga–Se glasses, but among like tellurides it did worse than assuming none. Other temperatures are unchecked, and many such glasses soften or crystallise below 600 K.", "at_300_k_w_per_m_k": 0.168, "along_x_y_and_z_at_300_k_w_per_m_k": [0.191, 0.156, 0.156], "by_temperature_w_per_m_k": {"100 K": 0.149, "150 K": 0.159, "200 K": 0.164, "250 K": 0.167, "300 K": 0.168, "400 K": 0.169, "500 K": 0.17, "600 K": 0.171}}, "dielectric_response": {"method": "Perturbation theory in r²SCAN+rVV10 by our DFT code, on one shifted k-point, with the ions' part from the harmonic modes at Γ. One soft mode can dominate that part in a cell.", "known_error": "These weren't checked against measurements, and defect levels in a quenched cell's gap can inflate them. In 99 chalcogenide cells the electronic constant was a median 6% above that of a method in VASP, and the static one 9%. In this cell, the program warned that the k-points may be too few for this response.", "electronic_dielectric_constant": 9.0, "static_dielectric_constant": 15.6, "mean_born_charges_e": {"As": 0.02, "Ge": 1.86, "Se": -1.49, "Si": 2.14}}, "run_times": ["r²SCAN+rVV10 relaxation, perturbation theory with a field and Allen–Feldman sums in our DFT code (98 atoms): 787 s on 16 vCPUs (AMD EPYC)."]}